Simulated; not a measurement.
{"formula": "BiCu3S3", "space_group": "P2_12_12_1", "property": "surface energy and band edges", "of": {"face": "(0 1 0)", "termination": "CuS, with Cu at 0.62 Å beneath it as cut"}, "method": {"name": "r²SCAN on a slab, with HSE06 for the band edges that are marked so", "program": "dft", "known_error": "In our tests on ten faces, ionisation energies were on average 0.4 eV off in HSE06 and 0.8 in r²SCAN, and up to 1.1 and 1.7 too low (MgO), and seven faces' affinities 0.3 and 0.4 eV off on average, and up to 0.9 and 1.2; the surface energy is untested."}, "notes": ["The band edges are the crystal's own, and leave out the face's states in the gap.", "The slab is bare and stoichiometric. A learned potential (PET-OMat) chose its cut and starting positions, from which r²SCAN relaxed it, with its middle held. A reconstruction may have been missed.", "The remaining notes are on the crystal's structure and ground state.", "r²SCAN puts Cu's and Ag's filled d levels too high, so such a compound's gap is typically 0.6 to 1.1 eV too narrow, and can close.", "With spin–orbit coupling a gap in r²SCAN is usually too narrow, so it needn't be nearer the real one than the gap without."], "caution": "The crystal's structure or ground state is in some doubt; see the notes after the results.", "structure": {"cell": {"a": 6.659, "b": 7.73, "c": 10.46}, "sites": [["Bi", "4a", 0.1232, 0.1961, 0.263], ["Cu", "4a", 0.0256, 0.5599, 0.5417], ["Cu", "4a", 0.0645, 0.1734, 0.5962], ["Cu", "4a", 0.1282, 0.3637, 0.9145], ["S", "4a", 0.0932, 0.8088, 0.4271], ["S", "4a", 0.1019, 0.8271, 0.0585], ["S", "4a", 0.118, 0.5514, 0.7491]], "relaxed_in": "r²SCAN", "starting_structure": "a measured one from the Crystallography Open Database", "slab": {"atoms": 84, "thickness_A": 23.2, "surface_cell": {"a": 6.66, "b": 10.46, "gamma": 90.0}}}, "values": {"surface_energy_J_per_m2": 0.4, "ionisation_energy_eV": 5.23, "electron_affinity_eV": 4.24, "ionisation_energy_hse06_eV": 5.86, "electron_affinity_hse06_eV": 4.15, "gap_at_face_eV": 0.89, "filled_surface_states_above_valence_top_eV": 0.1, "tensile_surface_stress_averaged_over_directions_N_per_m": -0.1, "outer_atoms_move_out_from_slab_middle_A": {"S": 0.22, "Cu": -0.68}}, "measured": ["Measured on Cu3BiS3 (P212121): ionisation energy 4.98 eV (XPS).", "Measured on Cu3BiS3 (wittichenite, P212121): ionisation energy 5.18 eV (after surface cleaning, XPS)."], "ground_state": {"method": "r²SCAN", "program": "dft", "energy_above_hull_meV_per_atom": 12, "magnetic_order": "none"}, "notes_on_the_results": {"notes": ["The cut breaks 5.7 Cu–S (2.25 to 2.26 Å) bonds per nm², besides 2.9 Cu–Cu (2.72 Å) contacts, for the two new faces together.", "The values leave out spin–orbit coupling, which takes the crystal's gap from 1.00 to 0.62 eV, and can move both band edges.", "The remaining notes are on the crystal's structure and ground state.", "The ground state's band edges weren't searched for again with spin–orbit coupling, so its gap with that may be too wide."]}, "run_times": {"this_property": ["The learned potential PET-OMat, first guess at the structure, which DFT may not use (28 atoms): 27 s on 4 vCPUs (AMD EPYC).", "The learned potential PET-OMat, screening and relaxations of candidate slabs, 3 runs (at most 128 atoms): from 3.4 min (1 face) to 13 min (13 faces) on 16 vCPUs (AMD EPYC), summing to 21 min.", "r²SCAN relaxation in a fixed cell (56 atoms, 12 k-points, cell with vacuum, 8 steps): 6 s on one H100 GPU.", "r²SCAN relaxation in a fixed cell, 4 runs (cell with vacuum): from 2.2 min (84 atoms, 12 k-points, 5 steps) to 3.8 min (84 atoms, 12 k-points, 6 steps) on 16 vCPUs (Intel Xeon), summing to 12 min.", "r²SCAN relaxation in a fixed cell (56 atoms, 8 k-points, cell with vacuum, 9 steps): 3.6 min on 4 vCPUs (AMD EPYC 9R45).", "r²SCAN single point, 2 runs (56 atoms, cell with vacuum): 4 s (15 k-points) and 5 s (20 k-points) on one H100 GPU.", "r²SCAN single point, 2 runs (28 atoms): 64 s (90 k-points) and 1.9 min (80 k-points) on 4 vCPUs (Intel Xeon).", "r²SCAN single point, 8 runs: from 26 s (28 atoms, 75 k-points) to 3.4 min (84 atoms, 15 k-points, cell with vacuum) on 16 vCPUs, summing to 9.7 min.", "r²SCAN single point with band energies, 4 runs: from 24 s (28 atoms, 54 k-points, bands at 1 k-point) to 6.1 min (84 atoms, 20 k-points, bands at 16 k-points, cell with vacuum) on 16 vCPUs (Intel Xeon), summing to 14 min.", "r²SCAN single point with band energies (28 atoms, 36 k-points, bands at 1 k-point): 52 s on 4 vCPUs (Intel Xeon).", "HSE06 single point with band energies (28 atoms, 36 k-points, bands at 4 k-points): 92 s on 32 vCPUs (Intel Xeon).", "HSE06 single point, 3 runs (56 atoms, cell with vacuum): from 5.1 min (9 k-points) to 9.5 min (6 k-points) on 16 vCPUs (Intel Xeon), summing to 22 min.", "Together these used 22 vCPU-hours and 15 s of an H100.", "These runs were for 3 cuts of its faces together."]}}